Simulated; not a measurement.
{"formula": "NaPbVO5", "space_group": "C2/c", "property": "band gap", "method": {"name": "HSE06, without phonons or spin–orbit coupling, but for the values that name the coupling", "program": "dft", "known_error": "In our tests on 25 oxides of early transition metals to which it gave 2 to 4 eV, HSE06 missed the measured gap, mostly an edge of absorption, by 0.4 eV on average, and was usually too wide."}, "notes": ["The change that spin–orbit coupling makes to the gap is from HSE06 made self-consistent with it.", "Coordinates of k are in the reciprocal axes of the conventional cell."], "values": {"band_gap_eV": 2.85, "gap_type": "direct", "valence_top_at": "zone-boundary point k = (0, 1, 0)", "conduction_bottom_at": "zone-boundary point k = (0, 1, 0)", "least_direct_gap_eV": 2.85, "band_gap_with_spin_orbit_eV": 2.86, "least_direct_gap_with_spin_orbit_eV": 2.86}, "structure": {"cell": {"a": 7.06, "b": 9.318, "c": 7.397, "beta": 112.87}, "sites": [["Na", "4e", 0, 0.3375, 0.25], ["Pb", "4a", 0, 0, 0], ["V", "4e", 0, 0.6779, 0.25], ["O", "4e", 0, 0.0945, 0.25], ["O", "8f", 0.1146, 0.2135, 0.635], ["O", "8f", 0.1748, 0.4329, 0.9173]], "relaxed_in": "r²SCAN", "starting_structure": "a calculated one from the Alexandria database"}, "ground_state": {"method": "r²SCAN", "program": "dft", "energy_above_hull_meV_per_atom": 18, "band_gap_eV": 1.86, "band_gap_with_spin_orbit_eV": 1.88, "magnetic_order": "none"}, "notes_on_the_results": {"notes": ["The valence bands are as high at Γ, to within 0.01 eV."]}, "run_times": {"this_property": ["HSE06 single point with band energies, 2 runs (16 atoms): 16 s (3×3×3 k-mesh, bands at 1 k-point) and 29 s (45 k-points, bands at 6 k-points) on 16 vCPUs (Intel Xeon).", "HSE06+SOC single point with band energies (16 atoms, 3×3×3 k-mesh, bands at 1 k-point): 1.9 min on 16 vCPUs (Intel Xeon).", "Together these used 42 vCPU-minutes."]}}